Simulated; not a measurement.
{"formula": "C3H5KN4O3S", "space_group": "P2_1/c", "property": "orbital make-up of the electronic states", "method": {"name": "r²SCAN+rVV10, with Löwdin's projections of the states", "program": "our DFT code", "known_error": "In our tests on 61 crystals, our DFT code and VASP agreed within 0.05 eV on a centre and 1 point on a share nine times in ten, but another choice of orbitals often changes a share by 10 to 60% of itself, and typically moves a centre by 0.1 eV, or by 0.3 for an early metal's d and 0.7 for a metal's p."}, "notes": ["Our DFT code projects the states on free atoms' orbitals, made orthogonal by Löwdin's method, and our own script averages over energy, so counts and shares are approximate.", "A shell's centre is the mean energy of the middle 80% of its filled states, over all its element's atoms, and its marks are the means around their 10% and 90% points. Its count includes its share of the bonds, so a formally empty shell has one too.", "Energies are from the valence-band top, and states are counted down to −12 eV, or −17 for K 3p. A shell may have gaps between its marks, so its centre is a mean and needn't be a level. Weight in a distant band can pull a mark far out, and the centre too.", "The shares of the highest filled and the lowest empty state are means over any states that are degenerate with them. Those within 0.3 eV can differ, since a flatter band nearby can outweigh that state.", "The rest of the states lies in shells that aren't named, such as most elements' outer s, or in no orbital, as between the atoms. Most metals' empty p shells aren't projected on, so their neighbours' counts and shares take in part of that weight.", "The remaining notes are on the crystal's structure and ground state.", "The gap in r²SCAN+rVV10 is typically 20 to 30% too narrow, by our tests."], "caution": "Some of these results are doubtful; see the notes after them.", "values": {"filled_shells": {"K 3p": {"electrons_per_atom": 6.0, "centre_eV": -10.76, "lower_mark_eV": -10.8, "upper_mark_eV": -10.6}, "C 2p": {"electrons_per_atom": 2.9, "centre_eV": -5.06, "lower_mark_eV": -8.9, "upper_mark_eV": -1.4}, "O 2p": {"electrons_per_atom": 4.9, "centre_eV": -2.32, "lower_mark_eV": -6.0, "upper_mark_eV": -0.3}, "N 2p": {"electrons_per_atom": 3.2, "centre_eV": -4.1, "lower_mark_eV": -10.4, "upper_mark_eV": -1.2}, "H 1s": {"electrons_per_atom": 0.6, "centre_eV": -5.35, "lower_mark_eV": -8.8, "upper_mark_eV": -2.6}, "S 3p": {"electrons_per_atom": 1.4, "centre_eV": -5.61, "lower_mark_eV": -7.4, "upper_mark_eV": -3.7}}, "shares_within_0.3_eV_of_the_valence_band_top_percent": {"O 2p": 98, "N 2p": 1, "the rest": 1}, "shares_within_0.3_eV_of_the_conduction_band_bottom_percent": {"N 2p": 84, "C 2p": 9, "H 1s": 2, "the rest": 4}, "shares_of_the_highest_filled_state_percent": {"O 2p": 98, "N 2p": 1, "the rest": 1}, "shares_of_the_lowest_empty_state_percent": {"N 2p": 84, "C 2p": 9, "H 1s": 3, "the rest": 4}}, "structure": {"cell": {"a": 10.123, "b": 9.529, "c": 8.138, "beta": 108.74}, "sites": [["K", "4e", 0.0731, 0.2234, 0.0244], ["C", "4e", 0.2562, 0.0065, 0.4172], ["C", "4e", 0.3499, 0.5754, 0.3658], ["C", "4e", 0.3791, 0.6187, 0.2012], ["O", "4e", 0.1088, 0.0447, 0.7234], ["O", "4e", 0.1121, 0.7074, 0.2783], ["O", "4e", 0.1644, 0.544, 0.5195], ["N", "4e", 0.2658, 0.1335, 0.3572], ["N", "4e", 0.3511, 0.5049, 0.075], ["N", "4e", 0.3689, 0.199, 0.4827], ["N", "4e", 0.4212, 0.1166, 0.6139], ["H", "4e", 0.1859, 0.5766, 0.8524], ["H", "4e", 0.3142, 0.7077, 0.1395], ["H", "4e", 0.3908, 0.029, 0.9087], ["H", "4e", 0.3988, 0.6509, 0.468], ["H", "4e", 0.4884, 0.6483, 0.2322], ["S", "4e", 0.1693, 0.5693, 0.3444]], "relaxed_in": "r²SCAN+rVV10", "starting_structure": "a measured one from the Crystallography Open Database"}, "ground_state": {"method": "r²SCAN+rVV10", "program": "our DFT code", "energy_above_hull_meV_per_atom": 245, "magnetic_order": "none"}, "notes_on_the_results": {"notes": ["What a shell has below the lowest energy that is counted, as in the 2s bands of N, O and F, is left out, so its count can be short. That limit may run through a band here, so the marks and centres of N 2p may depend on it.", "The highest energy at which K 3p holds most of the states is −10.61 eV, and the next band begins 0.45 eV above that.", "The remaining notes are on the crystal's structure and ground state.", "Its volume ends 6% smaller than in the measured structure from which it began. The calculation leaves out thermal and zero-point expansion."]}, "run_times": {"this_property": ["Our DFT code, r²SCAN+rVV10 single point with density of states (68 atoms, 36 k-points, 288-point k-mesh for the density of states): 2.5 min on 16 vCPUs (AMD EPYC)."]}}